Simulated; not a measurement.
{"formula": "SrIr6In6", "space_group": "Immm", "property": "Mössbauer parameters", "of": {"nucleus": "193Ir"}, "method": {"name": "r²SCAN", "program": "dft", "known_error": "These runs use's own PAW data, which differ from the ground state's."}, "notes": ["Spin–orbit coupling is left out, which can move the gradients at and beside Ir and In. In our tests it moved some heavy elements' by next to nothing, and Bi's in Bi₂Se₃ by over half."], "structure": {"cell": {"a": 5.613, "b": 8.992, "c": 9.673}, "sites": [["Sr", "2a", 0, 0, 0], ["Ir", "4h", 0, 0.2565, 0.5], ["Ir", "8k", 0.25, 0.25, 0.25], ["In", "4g", 0, 0.3396, 0], ["In", "4i", 0, 0, 0.3411], ["In", "4j", 0.5, 0, 0.1766]], "relaxed_in": "r²SCAN", "starting_structure": "a calculated one from the Alexandria database"}, "values": {"sites": {"Ir1": {"isomer_shift_mm_per_s": -0.78, "quadrupole_splitting_mm_per_s": -3.18, "Vzz_1e21_V_per_m2": -20.5, "asymmetry": 0.21, "Vzz_axis": "along c"}, "Ir2": {"isomer_shift_mm_per_s": -0.8, "quadrupole_splitting_mm_per_s": -3.04, "Vzz_1e21_V_per_m2": -19.7, "asymmetry": 0.14, "Vzz_axis": "at 51° to its shortest bond (to In)"}}, "mean_isomer_shift_mm_per_s": -0.79}, "ground_state": {"method": "r²SCAN", "program": "dft", "energy_above_hull_meV_per_atom": 46, "magnetic_order": "none"}, "notes_on_the_results": {"notes": ["The parameters are for atoms at rest. Velocities are for the γ ray of 73 keV. The splitting has the sign of eQVzz, for the ground level's tabulated quadrupole moment Q of +751 mb (Stone, IAEA, INDC(NDS)-0833, 2021). A site's number counts its element's sites in the structure's order.", "By Löwdin's projections in the DFT code, Ir1's d orbitals hold 8.11 electrons, and dxy + dx²−y² − (dxz + dyz)/2 − dz² is +0.19, with z along the axis of Vzz; Ir2's d orbitals hold 8.11 electrons, and dxy + dx²−y² − (dxz + dyz)/2 − dz² is +0.19, with z along the axis of Vzz. These counts move charge from anions to cations, so they compare only between sites with like neighbours, and to about 0.03 electron. A positive imbalance makes Vzz more positive, but uneven p orbitals, which aren't counted, often outweigh it.", "The isomer shift is against Ir metal, from the density at the nucleus by a straight line that is fitted to the measured shifts of 7 sites. So few sites make the known error itself unsure, and five of them are complex ions, which we calculated in salts of our own choice."]}, "run_times": {"this_property": ["r²SCAN single point with electric field gradients (13 atoms, 768 k-points): 2.5 min on 4 vCPUs (Intel Xeon).", "r²SCAN single point with electric field gradients on a coarser k-mesh as a check (13 atoms, 360 k-points): 78 s on 4 vCPUs (Intel Xeon).", "r²SCAN single point (13 atoms, 360 k-points): 16 s on 16 vCPUs (AMD EPYC).", "Together these used 19 vCPU-minutes."]}}